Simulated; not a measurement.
{"material": "amorphous SiO₂/largely crystalline HfO₂ with an oxide layer of 50% Sm and 50% Te", "family": "dipole layers between amorphous silica and largely crystalline hafnia", "design": {"dopant": "Sm", "codopant": "Te", "share": 50}, "added_cations_1e14_per_cm2": {"Sm": 3.63, "Te": 3.63}, "method": "Learned potentials made this structure. NEP89 quenched the two films, and PET-MAD relaxed them, and then, with every mass set to 25 u, melted the middle of the stack at 5000 K, held it at 3200 K for 4.5 ps, cooled it to 1400 K in 9 ps and then to 100 K, and relaxed it. r²SCAN in our DFT code at 500 eV (PAW, Γ point, dipole correction) then relaxed it for up to 12 steps, towards 0.12 eV/Å. Atoms tagged 0 stayed where the potentials put them, and those tagged 2 moved as one body. The undoped stacks' and crystalline oxides' values were calculated beforehand in our DFT code, with the same PAW files. A threshold shift is the vacuum step of a blank, which is the same stack with a layer of HfO₂, less this stack's. The learned potential is poor for open 4f shells, so it melted Y in place of Sm, and only the DFT relaxation tells the two apart. There Sm is trivalent, with its 4f electrons held in the core, so their levels are left out of the gap.", "check_against_measurements": "This method missed its check: for six elements, differences between mean shifts were 0.32 V off, where 0.25 was allowed and predicting no change gives 0.44. That supports a large change's direction, and not its size. The other quantities are unchecked. No measured shift was compared for Sm. No measured shift was compared for Te.", "limits": "There is no silicon channel, gate metal or fixed charge, and the layer was put at the interface by hand. The potentials have no explicit long-range electrostatics. PET-MAD's energies favour large dipoles more than r²SCAN's do, so it probably exaggerates differences between layers. The slab's free faces can set its gap. The melt's height is fixed by an assumed volume for each oxide, which the added thickness mostly repeats.", "note": "This is one small glass. Its step scatters from glass to glass by 0.6 to 1.2 V, depending on the layer, so only the mean of many is a prediction. A state's shares are as our DFT code divides it among the atoms, and another division would give other shares.", "caution": "Some of these results are doubtful; see the notes after them.", "zero_of_the_shifts": "The blank only adds HfO₂ to HfO₂, which should shift nothing, yet its vacuum step lies 0.26 ± 0.05 V from that of the stack with no layer, for an unknown cause. So the zero of these shifts is unsure by about that much, and those from the blank were mostly more negative than the measured ones.", "threshold_shift_of_all_cells_V": {"mean": -0.492, "standard_error": 0.078, "cells": 128, "mean_from_the_stack_with_no_layer": -0.228}, "r2SCAN": {"vacuum_step_hafnia_less_silica_eV": -1.026, "slab_gap_eV": 3.281, "highest_filled_state_shares": {"O": 0.96, "Si": 0.0, "Hf": 0.04, "Te": 0.0, "Sm": 0.0}, "lowest_empty_state_shares": {"O": 0.48, "Si": 0.0, "Hf": 0.11, "Te": 0.38, "Sm": 0.03}, "threshold_shift_V": 0.259, "largest_force_left_eV_per_angstrom": 0.112, "dopants": {"Sm": {"effective_coordination_number": 5.31, "oxygen_bond_angstrom": 2.341, "share_of_its_oxygens_on_Si": 0.53, "share_of_its_oxygens_on_Hf": 0.42}, "Te": {"effective_coordination_number": 3.2, "oxygen_bond_angstrom": 1.916, "share_of_its_oxygens_on_Si": 0.0, "share_of_its_oxygens_on_Hf": 0.58}}, "Si_O_Si_bridges": 43, "oxygens_on_one_Si": 10, "O_O_bonds": 0}, "structure_from_the_learned_potentials": {"cell_angstrom": [10.5, 10.5, 30.0], "elements": "O Si Si O O Si Si O O Si O O O O O O Si Si O O O O O Si O O O O O Si O O Si Si Si O O O O O Si O Si O O Si O Si O O O O O O Si Si Si O Si O Si O O O O O Si Si Si O O O O O Hf O O O O O Hf O Hf O Hf O O O O Hf O O O O O Hf O Hf Hf O Hf O O Hf Hf O O O O Hf O O Hf O O Hf Hf O Hf Hf O Hf Hf O O O Hf O O O O Hf O Hf O O Hf Hf O O O O O O Te O Te O O O O Te Sm O O Sm Te O O O O O O Sm O Sm", "tags": "1000100101101101111100110000111110100111001011001001100111001011001001112222122121212212112222211222212112121122122112121111112121122112221111111111111111111111111111", "positions_angstrom": [[8.474, 2.687, 10.952], [0.858, 0.258, 6.68], [0.683, 7.931, 6.332], [0.767, 7.976, 7.962], [4.564, 2.876, 11.759], [5.648, 7.048, 6.586], [1.409, 3.101, 6.745], [6.039, 4.946, 11.593], [6.904, 7.275, 5.534], [4.01, 10.432, 13.002], [0.445, 9.431, 12.266], [8.52, 2.298, 8.207], [1.551, 1.057, 15.634], [5.386, 0.132, 11.967], [2.857, 6.079, 8.052], [3.135, 9.253, 12.34], [1.939, 6.321, 14.191], [3.761, 2.585, 10.393], [9.374, 7.709, 11.188], [1.798, 8.511, 10.267], [10.346, 3.455, 6.486], [1.143, 9.414, 5.798], [0.746, 6.281, 15.326], [9.612, 9.328, 11.301], [4.306, 6.373, 5.93], [8.108, 4.556, 6.986], [7.948, 8.412, 7.619], [8.141, 2.042, 5.734], [8.451, 10.188, 11.948], [7.669, 2.596, 9.562], [8.792, 5.26, 11.664], [2.03, 5.089, 10.165], [5.537, 6.45, 11.28], [8.178, 8.204, 5.998], [5.536, 0.373, 10.33], [1.36, 10.481, 8.202], [1.685, 6.778, 5.804], [2.165, 2.608, 10.801], [6.038, 9.548, 9.546], [1.635, 7.171, 12.828], [8.206, 0.493, 6.288], [6.148, 6.028, 7.734], [5.67, 3.728, 12.539], [6.993, 0.261, 7.382], [2.435, 4.765, 13.924], [1.768, 8.545, 11.917], [1.627, 2.932, 8.332], [8.802, 3.104, 6.811], [10.033, 9.718, 9.775], [5.395, 8.51, 7.316], [6.852, 3.969, 9.237], [6.635, 1.462, 9.976], [4.444, 6.384, 10.086], [9.749, 0.4, 6.802], [2.838, 5.842, 6.458], [1.379, 3.64, 9.786], [8.411, 6.521, 10.699], [6.925, 7.149, 10.837], [6.639, 9.308, 8.051], [1.596, 1.596, 6.112], [9.525, 3.818, 11.44], [2.412, 4.269, 6.172], [4.942, 7.174, 12.535], [4.137, 1.087, 9.872], [9.667, 7.594, 5.808], [8.064, 9.692, 5.293], [3.424, 5.373, 9.394], [0.899, 9.18, 9.053], [7.376, 5.182, 8.303], [8.478, 6.034, 9.146], [6.931, 2.85, 13.029], [4.038, 3.822, 9.34], [4.503, 6.553, 22.896], [4.173, 8.302, 24.707], [3.024, 10.053, 24.281], [6.982, 4.803, 24.66], [0.085, 3.567, 18.451], [9.426, 8.306, 24.704], [7.024, 10.056, 22.701], [8.687, 4.971, 16.785], [0.36, 1.303, 23.174], [8.318, 1.952, 20.129], [5.617, 4.802, 23.182], [4.19, 0.355, 17.262], [3.027, 3.052, 24.278], [1.729, 4.808, 24.657], [3.116, 1.216, 13.186], [7.03, 6.547, 22.699], [5.862, 6.162, 18.739], [10.422, 10.105, 20.466], [4.5, 3.053, 22.888], [4.499, 10.056, 22.896], [9.751, 6.556, 22.891], [1.728, 1.303, 24.647], [9.425, 4.808, 24.707], [3.942, 6.601, 18.35], [5.806, 5.172, 16.311], [8.28, 6.553, 24.284], [5.615, 1.305, 23.186], [9.423, 1.299, 24.702], [8.278, 3.054, 24.289], [5.715, 1.282, 21.046], [1.775, 3.057, 22.694], [9.868, 3.246, 20.229], [3.968, 4.824, 15.484], [7.03, 3.053, 22.703], [7.363, 9.187, 14.429], [9.751, 3.057, 22.899], [0.339, 1.47, 20.949], [0.22, 5.159, 17.087], [9.745, 10.053, 22.886], [6.984, 8.303, 24.653], [7.292, 6.328, 17.139], [1.775, 10.05, 22.694], [1.779, 6.552, 22.694], [6.677, 3.031, 20.419], [6.959, 6.302, 20.501], [4.169, 1.307, 24.707], [6.595, 10.03, 20.659], [3.027, 6.552, 24.282], [8.181, 4.6, 20.246], [6.093, 1.118, 17.35], [1.281, 6.482, 20.442], [10.287, 9.954, 18.522], [0.398, 4.819, 21.06], [3.166, 6.29, 20.068], [0.366, 4.807, 23.18], [3.037, 5.241, 17.258], [1.732, 8.305, 24.651], [3.553, 2.852, 15.774], [0.572, 8.3, 21.003], [8.278, 10.052, 24.283], [6.981, 1.307, 24.662], [8.446, 9.186, 18.294], [5.95, 8.191, 21.0], [4.171, 4.799, 24.701], [0.364, 8.306, 23.176], [5.613, 8.304, 23.182], [6.542, 9.956, 18.659], [6.03, 2.619, 18.557], [5.745, 4.793, 21.048], [9.951, 9.834, 15.19], [7.421, 6.652, 14.978], [8.922, 1.893, 14.725], [9.71, 0.95, 16.153], [0.614, 6.364, 18.573], [3.491, 9.23, 16.568], [8.033, 0.263, 16.945], [5.048, 8.061, 16.697], [1.009, 3.55, 15.989], [8.028, 7.267, 18.923], [8.879, 8.109, 14.732], [5.498, 7.788, 14.407], [5.257, 4.357, 13.974], [8.672, 7.944, 16.65], [7.27, 3.792, 15.05], [2.154, 2.32, 16.912], [6.398, 1.97, 15.635], [10.412, 3.375, 12.675], [10.342, 3.894, 10.026], [3.365, 6.806, 14.92], [8.523, 9.549, 20.375], [2.984, 8.421, 18.207], [7.316, 0.704, 13.41], [4.76, 9.884, 14.338], [1.673, 2.694, 13.665]]}, "structure_after_r2SCAN": {"cell_angstrom": [10.5, 10.5, 30.0], "elements": "O Si Si O O Si Si O O Si O O O O O O Si Si O O O O O Si O O O O O Si O O Si Si Si O O O O O Si O Si O O Si O Si O O O O O O Si Si Si O Si O Si O O O O O Si Si Si O O O O O Hf O O O O O Hf O Hf O Hf O O O O Hf O O O O O Hf O Hf Hf O Hf O O Hf Hf O O O O Hf O O Hf O O Hf Hf O Hf Hf O Hf Hf O O O Hf O O O O Hf O Hf O O Hf Hf O O O O O O Te O Te O O O O Te Sm O O Sm Te O O O O O O Sm O Sm", "tags": "1000100101101101111100110000111110100111001011001001100111001011001001112222122121212212112222211222212112121122122112121111112121122112221111111111111111111111111111", "positions_angstrom": [[8.459, 2.678, 10.942], [0.858, 0.258, 6.68], [0.683, 7.931, 6.332], [0.767, 7.976, 7.962], [4.53, 2.861, 11.774], [5.648, 7.048, 6.586], [1.409, 3.101, 6.745], [5.959, 4.957, 11.584], [6.904, 7.275, 5.534], [4.015, 10.411, 12.986], [0.396, 9.444, 12.275], [8.52, 2.298, 8.207], [1.608, 1.004, 15.829], [5.299, 0.124, 11.874], [2.857, 6.079, 8.052], [3.077, 9.217, 12.453], [1.878, 6.314, 14.241], [3.736, 2.604, 10.395], [9.34, 7.714, 11.196], [1.783, 8.529, 10.3], [10.346, 3.455, 6.486], [1.143, 9.414, 5.798], [0.683, 6.244, 15.377], [9.57, 9.337, 11.293], [4.306, 6.373, 5.93], [8.108, 4.556, 6.986], [7.948, 8.412, 7.619], [8.141, 2.042, 5.734], [8.388, 10.18, 11.913], [7.657, 2.592, 9.554], [8.72, 5.27, 11.647], [1.999, 5.101, 10.162], [5.486, 6.472, 11.282], [8.178, 8.204, 5.998], [5.49, 0.394, 10.266], [1.36, 10.481, 8.202], [1.685, 6.778, 5.804], [2.139, 2.62, 10.804], [6.017, 9.556, 9.528], [1.555, 7.17, 12.881], [8.206, 0.493, 6.288], [6.148, 6.028, 7.734], [5.625, 3.742, 12.547], [6.993, 0.261, 7.382], [2.385, 4.762, 13.974], [1.716, 8.54, 11.955], [1.627, 2.932, 8.332], [8.802, 3.104, 6.811], [10.023, 9.706, 9.768], [5.395, 8.51, 7.316], [6.852, 3.969, 9.237], [6.604, 1.472, 9.946], [4.404, 6.428, 10.08], [9.749, 0.4, 6.802], [2.838, 5.842, 6.458], [1.355, 3.646, 9.783], [8.371, 6.543, 10.691], [6.881, 7.156, 10.836], [6.639, 9.308, 8.051], [1.596, 1.596, 6.112], [9.471, 3.838, 11.432], [2.412, 4.269, 6.172], [4.875, 7.18, 12.538], [4.105, 1.132, 9.804], [9.667, 7.594, 5.808], [8.064, 9.692, 5.293], [3.398, 5.393, 9.407], [0.899, 9.18, 9.053], [7.376, 5.182, 8.303], [8.462, 6.052, 9.142], [6.907, 2.881, 13.009], [4.024, 3.853, 9.363], [4.376, 6.581, 22.951], [4.046, 8.33, 24.762], [2.898, 10.081, 24.336], [6.855, 4.831, 24.716], [0.072, 3.555, 18.554], [9.299, 8.334, 24.759], [6.898, 10.084, 22.757], [8.687, 4.945, 16.935], [0.234, 1.331, 23.23], [8.213, 1.987, 20.184], [5.491, 4.83, 23.238], [4.175, 0.396, 17.266], [2.901, 3.08, 24.334], [1.603, 4.836, 24.712], [3.124, 1.184, 13.237], [6.904, 6.575, 22.755], [5.772, 6.177, 18.772], [10.324, 10.129, 20.558], [4.374, 3.081, 22.943], [4.372, 10.084, 22.952], [9.625, 6.584, 22.946], [1.601, 1.331, 24.702], [9.298, 4.836, 24.763], [3.867, 6.653, 18.372], [5.755, 5.316, 16.285], [8.154, 6.581, 24.339], [5.489, 1.333, 23.241], [9.296, 1.327, 24.758], [8.152, 3.082, 24.344], [5.611, 1.312, 21.102], [1.648, 3.085, 22.75], [9.769, 3.273, 20.309], [3.935, 4.836, 15.519], [6.904, 3.082, 22.758], [7.5, 9.087, 14.479], [9.624, 3.085, 22.954], [0.213, 1.501, 21.032], [0.221, 5.118, 17.2], [9.618, 10.081, 22.941], [6.857, 8.331, 24.708], [7.296, 6.305, 17.242], [1.648, 10.078, 22.749], [1.653, 6.58, 22.75], [6.57, 3.053, 20.47], [6.833, 6.319, 20.571], [4.043, 1.336, 24.762], [6.48, 10.055, 20.707], [2.9, 6.58, 24.337], [8.075, 4.63, 20.319], [6.088, 1.147, 17.385], [1.207, 6.512, 20.523], [10.213, 9.939, 18.619], [0.302, 4.853, 21.119], [3.095, 6.4, 20.095], [0.239, 4.835, 23.235], [2.99, 5.244, 17.31], [1.605, 8.333, 24.706], [3.579, 2.864, 15.837], [0.44, 8.302, 21.062], [8.152, 10.08, 24.338], [6.854, 1.335, 24.717], [8.378, 9.194, 18.377], [5.829, 8.222, 21.053], [4.045, 4.827, 24.757], [0.238, 8.335, 23.231], [5.486, 8.332, 23.238], [6.476, 9.994, 18.706], [5.973, 2.648, 18.577], [5.622, 4.817, 21.094], [10.057, 9.722, 15.405], [7.563, 6.545, 15.026], [9.037, 1.759, 14.728], [9.731, 0.886, 16.233], [0.556, 6.376, 18.642], [3.444, 9.281, 16.58], [8.022, 0.247, 16.981], [4.981, 8.129, 16.759], [1.024, 3.502, 16.093], [7.937, 7.286, 19.02], [8.996, 8.029, 14.849], [5.564, 7.703, 14.469], [5.217, 4.379, 13.984], [8.634, 7.914, 16.748], [7.37, 3.874, 15.022], [2.22, 2.33, 17.014], [6.455, 2.001, 15.68], [10.309, 3.448, 12.714], [10.322, 3.905, 10.038], [3.294, 6.81, 14.978], [8.416, 9.601, 20.445], [2.872, 8.488, 18.178], [7.166, 0.635, 13.471], [4.95, 9.934, 14.24], [1.569, 2.637, 13.748]]}, "notes_on_the_results": {"known_limit": "Where our DFT code holds a lanthanide's 4f shell in the core, it uses pslibrary's PAW files with an added f projector. That projector was set by agreement with VASP, so a repeat in VASP isn't wholly independent. "}, "run_times": ["melt and quench of 2 cells with the learned potential PET-MAD, 64 runs (166 atoms): 2,149 to 7,914 s each on 4 vCPUs (AMD EPYC, Intel Xeon).", "r²SCAN relaxation in our DFT code, 128 runs (166 atoms): 129 to 959 s each on 16 vCPUs (AMD EPYC, Intel Xeon).", "HSE06 single point in our DFT code, 4 runs (166 atoms): 522 to 1,186 s each on 16 vCPUs (AMD EPYC, Intel Xeon)."]}